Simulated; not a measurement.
{"material": "amorphous SiO₂/largely crystalline HfO₂ with an oxide layer of 75% Gd and 25% Ba", "family": "dipole layers between amorphous silica and largely crystalline hafnia", "design": {"dopant": "Ba", "codopant": "Gd", "share": 75}, "added_cations_1e14_per_cm2": {"Ba": 1.81, "Gd": 5.44}, "method": "Learned potentials made this structure. NEP89 quenched the two films, and PET-MAD relaxed them, and then, with every mass set to 25 u, melted the middle of the stack at 5000 K, held it at 3200 K for 4.5 ps, cooled it to 1400 K in 9 ps and then to 100 K, and relaxed it. r²SCAN in VASP at 420 eV (PAW, Γ point, dipole correction) then relaxed it for up to 12 steps, towards 0.12 eV/Å. Atoms tagged 0 stayed where the potentials put them, and those tagged 2 moved as one body. A threshold shift is the vacuum step of a blank, which is the same stack with a layer of HfO₂, less this stack's. The learned potential is poor for open 4f shells, so it melted Y in place of Gd, and only the DFT relaxation tells the two apart. There Gd is trivalent, with its 4f electrons held in the core, so their levels are left out of the gap. Our DFT code has no PAW file of Eu, Gd or Yb with 4f in the core, so VASP calculated these cells. The undoped ones are our DFT code's.", "check_against_measurements": "This method missed its check: for six elements, differences between mean shifts were 0.32 V off, where 0.25 was allowed and predicting no change gives 0.44. That supports a large change's direction, and not its size. The other quantities are unchecked. No measured shift was compared for Ba. Measured with Gd alone, in other stacks: about −0.35 V from a cap of unknown dose, though +0.11 V without the gate's silicon overlayer (Caraveo-Frescas et al., Applied Physics Letters, 2012).", "limits": "There is no silicon channel, gate metal or fixed charge, and the layer was put at the interface by hand. The potentials have no explicit long-range electrostatics. PET-MAD's energies favour large dipoles more than r²SCAN's do, so it probably exaggerates differences between layers. The slab's free faces can set its gap. The melt's height is fixed by an assumed volume for each oxide, which the added thickness mostly repeats.", "note": "This is one small glass. Its step scatters from glass to glass by 0.6 to 1.2 V, depending on the layer, so only the mean of many is a prediction. A state's shares are of its weight inside VASP's PAW spheres, and another division would give other shares.", "zero_of_the_shifts": "The blank only adds HfO₂ to HfO₂, which should shift nothing, yet its vacuum step lies 0.26 ± 0.05 V from that of the stack with no layer, for an unknown cause. So the zero of these shifts is unsure by about that much, and those from the blank were mostly more negative than the measured ones.", "threshold_shift_of_all_cells_V": {"mean": -0.857, "standard_error": 0.074, "cells": 128, "mean_from_the_stack_with_no_layer": -0.592}, "r2SCAN": {"vacuum_step_hafnia_less_silica_eV": -2.321, "slab_gap_eV": 2.988, "highest_filled_state_shares": {"Si": 0.01, "O": 0.98, "Hf": 0.0, "Gd": 0.0, "Ba": 0.01}, "lowest_empty_state_shares": {"Si": 0.0, "O": 0.15, "Hf": 0.84, "Gd": 0.01, "Ba": 0.0}, "threshold_shift_V": 0.389, "largest_force_left_eV_per_angstrom": 0.254, "dopants": {"Ba": {"effective_coordination_number": 3.22, "oxygen_bond_angstrom": 2.537, "share_of_its_oxygens_on_Si": 0.62, "share_of_its_oxygens_on_Hf": 0.38}, "Gd": {"effective_coordination_number": 5.35, "oxygen_bond_angstrom": 2.295, "share_of_its_oxygens_on_Si": 0.4, "share_of_its_oxygens_on_Hf": 0.68}}, "Si_O_Si_bridges": 42, "oxygens_on_one_Si": 12, "O_O_bonds": 0}, "structure_from_the_learned_potentials": {"cell_angstrom": [10.5, 10.5, 30.0], "elements": "Si O O O O Si Si O O O Si O Si O O Si Si O Si Si O O O O O O O Si O O Si O O O O O O O Si O Si Si O O Si O Si O O O O Si O O O O Si O O O Si O O Si O O Si O O Si Si Si O Hf Hf O O O O O O O O Hf O Hf O O O O O Hf O Hf O Hf O O O O O Hf Hf O O Hf Hf O O O O O Hf Hf O O O O Hf Hf O O O O Hf Hf O O O O Hf Hf O O Hf Hf O Hf Hf O O O Hf O Gd O O O Ba O O Gd Ba Gd O O O O Gd O O Gd Gd", "tags": "0000010110110111001010101011001011000011011001010110110111100001101001002212221211111122212121211221211122121112221111221221121112222221122122111111111111111111111", "positions_angstrom": [[2.89, 8.423, 6.057], [7.888, 6.806, 6.405], [8.286, 2.009, 7.383], [9.665, 8.575, 5.909], [4.387, 8.602, 5.481], [6.716, 1.677, 14.956], [6.776, 9.222, 8.938], [4.067, 3.468, 10.076], [4.887, 3.091, 17.055], [8.072, 8.752, 8.074], [8.934, 9.886, 13.95], [10.424, 6.26, 10.7], [1.938, 3.24, 7.124], [7.59, 10.449, 9.792], [9.942, 3.749, 9.962], [9.25, 5.232, 10.15], [1.843, 8.073, 8.598], [3.144, 2.26, 6.644], [8.816, 7.393, 15.538], [1.388, 6.0, 6.599], [6.03, 2.258, 10.904], [4.971, 0.527, 5.892], [10.397, 10.261, 14.607], [1.742, 9.541, 5.7], [8.022, 5.232, 11.104], [8.966, 5.626, 8.593], [8.317, 8.423, 14.364], [1.195, 6.475, 15.952], [0.643, 9.047, 8.057], [0.4, 2.81, 6.82], [10.352, 2.238, 10.245], [2.182, 4.626, 6.361], [4.394, 6.502, 13.131], [7.886, 0.47, 14.738], [7.006, 9.18, 5.646], [5.868, 2.868, 6.336], [1.496, 6.551, 8.13], [10.315, 5.756, 6.301], [3.038, 7.178, 13.49], [6.198, 8.224, 10.003], [8.16, 8.385, 6.48], [5.631, 1.41, 12.25], [7.457, 2.895, 15.736], [10.125, 0.452, 6.429], [8.85, 5.644, 6.97], [1.427, 2.431, 10.9], [0.329, 9.528, 6.519], [2.036, 7.838, 10.185], [4.987, 1.571, 8.395], [6.032, 2.259, 13.61], [1.727, 6.965, 12.548], [9.874, 1.693, 7.401], [9.233, 1.534, 11.198], [6.823, 0.317, 12.213], [2.157, 7.042, 5.621], [9.051, 9.853, 12.328], [8.152, 0.273, 11.271], [2.281, 5.104, 10.817], [7.942, 6.084, 15.836], [5.635, 9.435, 7.811], [4.702, 1.822, 6.803], [6.578, 3.609, 8.697], [3.113, 8.473, 7.674], [1.457, 6.514, 11.023], [5.577, 0.807, 15.81], [1.97, 3.516, 8.709], [2.434, 3.607, 10.214], [10.328, 1.296, 8.886], [8.047, 4.34, 6.506], [5.416, 2.708, 9.497], [7.188, 3.207, 7.228], [5.518, 9.542, 6.198], [3.461, 2.144, 22.691], [10.46, 0.673, 24.084], [3.48, 1.694, 16.34], [6.956, 2.143, 22.695], [5.205, 4.631, 24.461], [5.211, 7.072, 24.512], [5.306, 3.565, 20.773], [5.212, 9.88, 24.457], [3.41, 3.662, 19.05], [1.568, 7.734, 16.997], [3.514, 6.431, 18.778], [3.463, 10.221, 20.286], [1.554, 1.885, 17.162], [10.434, 4.89, 20.366], [10.457, 4.671, 22.504], [10.455, 7.395, 22.698], [10.465, 9.922, 22.5], [8.653, 3.479, 20.799], [1.713, 9.878, 24.455], [5.228, 7.596, 19.048], [3.458, 4.672, 22.505], [3.509, 5.084, 20.441], [10.458, 2.146, 22.698], [6.976, 4.954, 20.369], [1.735, 8.802, 20.84], [3.458, 7.392, 22.701], [8.706, 4.631, 24.459], [5.268, 6.14, 20.624], [6.962, 7.391, 22.692], [1.804, 2.468, 19.084], [10.428, 10.068, 20.486], [1.748, 6.071, 20.656], [1.712, 1.819, 24.507], [3.461, 0.673, 24.082], [5.189, 2.405, 19.058], [8.704, 7.075, 24.519], [5.166, 8.84, 20.768], [8.765, 8.813, 20.858], [2.643, 10.33, 15.963], [3.464, 9.917, 22.5], [6.959, 5.925, 24.088], [8.707, 3.261, 22.986], [7.067, 3.62, 18.694], [3.415, 8.926, 18.767], [8.832, 8.462, 16.823], [4.138, 0.874, 12.333], [6.957, 0.675, 24.086], [8.708, 8.511, 22.983], [5.164, 0.871, 20.579], [1.706, 4.627, 24.46], [8.712, 9.884, 24.451], [8.673, 5.992, 20.565], [8.627, 2.228, 18.986], [1.708, 8.508, 22.983], [6.81, 1.049, 18.662], [1.571, 0.805, 20.196], [10.397, 3.354, 18.865], [5.206, 1.824, 24.514], [5.207, 3.263, 22.986], [5.211, 8.509, 22.985], [1.702, 7.07, 24.513], [6.959, 9.921, 22.503], [10.454, 5.923, 24.089], [6.898, 10.259, 20.432], [0.074, 6.306, 18.859], [1.709, 3.261, 22.984], [3.455, 5.923, 24.091], [1.607, 3.546, 20.87], [8.706, 1.824, 24.513], [6.959, 4.669, 22.504], [1.731, 7.492, 19.155], [6.968, 8.937, 18.954], [8.751, 7.516, 18.969], [2.7, 2.136, 14.638], [3.186, 8.774, 13.873], [1.082, 5.008, 16.484], [5.762, 6.108, 11.048], [9.366, 1.015, 17.537], [8.785, 0.811, 20.387], [2.473, 0.316, 13.529], [10.36, 3.138, 15.677], [7.011, 9.91, 16.959], [2.544, 6.625, 15.003], [6.761, 6.202, 18.575], [10.356, 6.986, 15.172], [3.608, 1.152, 18.598], [6.548, 4.647, 16.744], [5.475, 8.273, 17.011], [0.156, 9.047, 18.8], [0.423, 10.114, 16.799], [3.549, 8.427, 16.127]]}, "structure_after_r2SCAN": {"cell_angstrom": [10.5, 10.5, 30.0], "elements": "Si O O O O Si Si O O O Si O Si O O Si Si O Si Si O O O O O O O Si O O Si O O O O O O O Si O Si Si O O Si O Si O O O O Si O O O O Si O O O Si O O Si O O Si O O Si Si Si O Hf Hf O O O O O O O O Hf O Hf O O O O O Hf O Hf O Hf O O O O O Hf Hf O O Hf Hf O O O O O Hf Hf O O O O Hf Hf O O O O Hf Hf O O O O Hf Hf O O Hf Hf O Hf Hf O O O Hf O Gd O O O Ba O O Gd Ba Gd O O O O Gd O O Gd Gd", "tags": "0000010110110111001010101011001011000011011001010110110111100001101001002212221211111122212121211221211122121112221111221221121112222221122122111111111111111111111", "positions_angstrom": [[2.89, 8.423, 6.057], [7.888, 6.806, 6.405], [8.286, 2.009, 7.383], [9.665, 8.575, 5.909], [4.387, 8.602, 5.481], [6.855, 1.631, 14.896], [6.776, 9.222, 8.938], [4.083, 3.441, 10.081], [4.996, 3.007, 16.992], [8.072, 8.752, 8.074], [9.063, 9.848, 13.849], [10.444, 6.245, 10.681], [1.938, 3.24, 7.124], [7.61, 10.462, 9.76], [9.943, 3.744, 9.97], [9.257, 5.231, 10.147], [1.843, 8.073, 8.598], [3.144, 2.26, 6.644], [8.987, 7.374, 15.47], [1.388, 6.0, 6.599], [6.061, 2.219, 10.889], [4.971, 0.527, 5.892], [10.537, 10.239, 14.482], [1.742, 9.541, 5.7], [8.038, 5.238, 11.118], [8.966, 5.626, 8.593], [8.462, 8.389, 14.3], [1.314, 6.364, 15.896], [0.643, 9.047, 8.057], [0.4, 2.81, 6.82], [10.371, 2.239, 10.241], [2.182, 4.626, 6.361], [4.42, 6.256, 13.004], [8.032, 0.442, 14.636], [7.006, 9.18, 5.646], [5.868, 2.868, 6.336], [1.496, 6.551, 8.13], [10.315, 5.756, 6.301], [3.132, 7.024, 13.423], [6.215, 8.242, 10.024], [8.16, 8.385, 6.48], [5.72, 1.371, 12.242], [7.618, 2.81, 15.723], [10.125, 0.452, 6.429], [8.85, 5.644, 6.97], [1.442, 2.428, 10.901], [0.329, 9.528, 6.519], [2.038, 7.839, 10.186], [4.987, 1.571, 8.395], [6.148, 2.251, 13.577], [1.765, 6.907, 12.542], [9.874, 1.693, 7.401], [9.275, 1.522, 11.212], [6.915, 0.284, 12.203], [2.157, 7.042, 5.621], [9.139, 9.779, 12.227], [8.217, 0.237, 11.228], [2.303, 5.098, 10.787], [8.113, 6.085, 15.832], [5.635, 9.435, 7.811], [4.702, 1.822, 6.803], [6.578, 3.609, 8.697], [3.113, 8.473, 7.674], [1.475, 6.498, 11.007], [5.715, 0.752, 15.74], [1.97, 3.516, 8.709], [2.453, 3.596, 10.208], [10.328, 1.296, 8.886], [8.047, 4.34, 6.506], [5.431, 2.691, 9.498], [7.188, 3.207, 7.228], [5.518, 9.542, 6.198], [3.588, 2.124, 22.594], [10.587, 0.653, 23.987], [3.59, 1.614, 16.273], [7.083, 2.123, 22.598], [5.332, 4.611, 24.363], [5.338, 7.052, 24.414], [5.432, 3.526, 20.684], [5.339, 9.86, 24.36], [3.523, 3.599, 18.981], [1.722, 7.598, 16.961], [3.662, 6.376, 18.719], [3.582, 10.174, 20.198], [1.673, 1.792, 17.087], [10.571, 4.825, 20.285], [10.584, 4.651, 22.406], [10.582, 7.374, 22.601], [10.592, 9.902, 22.402], [8.763, 3.418, 20.718], [1.84, 9.857, 24.358], [5.368, 7.547, 19.005], [3.584, 4.652, 22.408], [3.646, 5.032, 20.354], [10.585, 2.126, 22.6], [7.103, 4.902, 20.288], [1.862, 8.759, 20.766], [3.585, 7.372, 22.604], [8.833, 4.611, 24.362], [5.4, 6.095, 20.563], [7.089, 7.37, 22.595], [1.915, 2.412, 18.998], [10.551, 10.013, 20.399], [1.891, 6.016, 20.586], [1.839, 1.799, 24.41], [3.588, 0.653, 23.985], [5.301, 2.355, 18.978], [8.831, 7.055, 24.421], [5.289, 8.806, 20.699], [8.913, 8.765, 20.78], [2.804, 10.245, 15.867], [3.591, 9.897, 22.403], [7.086, 5.904, 23.99], [8.834, 3.241, 22.889], [7.193, 3.58, 18.609], [3.547, 8.864, 18.697], [9.028, 8.463, 16.737], [4.246, 0.788, 12.356], [7.084, 0.655, 23.989], [8.835, 8.491, 22.886], [5.278, 0.826, 20.498], [1.833, 4.607, 24.362], [8.839, 9.864, 24.354], [8.81, 5.914, 20.48], [8.747, 2.183, 18.894], [1.834, 8.488, 22.886], [6.933, 1.019, 18.614], [1.688, 0.748, 20.098], [10.523, 3.278, 18.817], [5.333, 1.804, 24.416], [5.334, 3.243, 22.888], [5.338, 8.489, 22.887], [1.829, 7.049, 24.416], [7.086, 9.9, 22.405], [10.58, 5.903, 23.992], [7.02, 10.238, 20.356], [0.236, 6.22, 18.798], [1.836, 3.241, 22.886], [3.582, 5.902, 23.994], [1.739, 3.495, 20.786], [8.833, 1.804, 24.416], [7.086, 4.648, 22.407], [1.872, 7.426, 19.099], [7.093, 8.896, 18.915], [8.889, 7.44, 18.878], [2.773, 2.058, 14.594], [3.359, 8.612, 13.812], [1.133, 4.892, 16.393], [5.766, 6.05, 10.885], [9.476, 0.945, 17.484], [8.922, 0.757, 20.283], [2.556, 0.167, 13.498], [10.537, 3.002, 15.412], [7.171, 9.881, 16.906], [2.674, 6.485, 14.957], [6.883, 6.148, 18.533], [10.525, 6.978, 15.105], [3.732, 1.092, 18.526], [6.665, 4.601, 16.631], [5.647, 8.186, 16.976], [0.308, 8.967, 18.736], [0.545, 10.048, 16.729], [3.706, 8.31, 16.077]]}, "run_times": ["melt and quench of 2 cells with the learned potential PET-MAD, 64 runs (163 atoms): 2,073 to 5,103 s each on 4 vCPUs (AMD EPYC, Intel Xeon).", "r²SCAN relaxation in VASP, 128 runs (163 atoms): 1,079 to 4,768 s each on 16 vCPUs (AMD EPYC, Intel Xeon).", "HSE06 single point in VASP, 4 runs (163 atoms): 1,829 to 2,457 s each on 16 vCPUs (AMD EPYC, Intel Xeon)."]}